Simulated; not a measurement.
{"formula": "Ca2TiSnSi2O10", "space_group": "P-1", "property": "point defect", "of": {"defect": "N on O's site", "site": ["O", "2i", 0.1001, 0.6843, 0.8735]}, "method": {"name": "r²SCAN supercell at one k-point, searched from several starting structures in PBEsol, relaxed in VASP, given its energies by single points in our DFT code, corrected for its size, and set against HSE06's band edges", "program": "VASP 6.6.1 for the supercells' structures, with our DFT code for their energies, our DFT code for the band edges and the permittivity, and pydefect 0.10.1 for the correction", "known_error": "Twenty-four acceptors' levels were 0.26 eV from measured ones on average, and mostly too deep; formation energies were 0.5 eV off for Schottky and Frenkel pairs, nearly all in halides, and a like calculation of neutral oxygen vacancies was 0.8 eV off. All those tests but the oxygen vacancies' had VASP's energies for the supercells, and not our DFT code's. The cells weren't relaxed again in our DFT code, which would usually change the energies only slightly. A capture's relaxation and emission peak are more sensitive to that."}, "notes": ["The remaining notes are on the crystal's structure and ground state.", "In a wide-gap oxide of Ti, V, Nb, Ta, Mo or W, the gap in r²SCAN is typically 0 to 15% below the measured edge of absorption, by our tests."], "caution": "Some of these results are doubtful; see the notes after them.", "structure": {"cell": {"a": 5.462, "b": 5.534, "c": 7.132, "alpha": 104.47, "beta": 103.35, "gamma": 106.02}, "sites": [["Ca", "2i", 0.3334, 0.6666, 0.2245], ["Ti", "1a", 0, 0, 0], ["Sn", "1b", 0, 0, 0.5], ["Si", "2i", 0.3211, 0.6837, 0.7513], ["O", "2i", 0.0799, 0.9243, 0.2405], ["O", "2i", 0.1001, 0.6843, 0.8735], ["O", "2i", 0.2682, 0.3871, 0.5994], ["O", "2i", 0.3222, 0.8879, 0.6206], ["O", "2i", 0.386, 0.2418, 0.0783]], "relaxed_in": "r²SCAN", "starting_structure": "a calculated one from the Materials Project"}, "values": {"host_band_gap_eV": 5.05, "stable_charges": null, "transition_levels": [{"charges": "+3/+2", "above_valence_band_eV": null, "below_conduction_band_eV": null}, {"charges": "+2/0", "above_valence_band_eV": null, "below_conduction_band_eV": null}, {"charges": "0/-1", "above_valence_band_eV": 2.1, "below_conduction_band_eV": 2.94}], "formation_energy_with_fermi_level_at_valence_band_top_eV": {"+3": null, "+2": -0.04, "+1": null, "0": 3.54, "-1": 5.64}, "formation_energy_with_fermi_level_in_mid_gap_eV": 3.12, "growth_for_these_energies": {"favours_the_defect": "most", "chemical_potentials_from_elements_at_0_K_eV": {"N": -1.03, "O": -2.81}, "in_equilibrium_with": ["N₂ gas at 1000 K and 1 bar", "elemental Sn", "solid CaSnSiO₅ from the Materials Project", "solid CaSiO₃ from the Materials Project"]}, "unpaired_electrons": {"+3": null, "+2": 1, "0": 1, "-1": 0}, "capture_of_a_carrier": {"charge_before": 0, "captures": "electron", "zero_phonon_line_eV": 2.94, "relaxation_energy_eV": 1.55, "mean_phonon_energy_meV": 64, "huang_rhys_factor": 24.1, "classical_barrier_to_nonradiative_capture_eV": 0.31, "emission_peak_if_radiative_eV": 1.39, "emission_width_at_300_K_eV": 0.81}}, "ground_state": {"method": "r²SCAN", "program": "our DFT code", "energy_above_hull_meV_per_atom": 1, "magnetic_order": "none"}, "notes_on_the_results": {"notes": ["Charges from +3 to −1 were calculated, in a supercell of 80 atoms whose images lie 10.1 Å apart. There, at one mean-value k-point, away from Γ, VASP relaxed 17 defect structures with PBEsol, and then, with r²SCAN, the best at each charge that the defect held. A relaxation stops, often at its first step in the second functional, once it is predicted to gain under 4 meV more in the first or 8 meV in the second, and that gain is counted. One that runs out of steps may have up to 50 meV left. The size correction (after Kumagai and Oba) uses a static permittivity of 11 to 21 by axis. Of three sites it is on the one that is lowest at a charge of −1, by 0.21 and 0.26 eV in PBEsol. Its other charges were started only there, and on another site its levels may differ. Of the five sites that O has, only three were calculated.", "Aligned by the mean electrostatic potential, HSE06's valence-band top lies 0.78 eV below r²SCAN's, and its conduction-band bottom 0.61 eV above r²SCAN's, whose gap is 3.66 eV with the supercell's settings. These values leave out spin–orbit coupling, which hardly changes the ground state's gap. Unless it is said below, a deep level stays put while those edges move, so its depth changes by that edge's shift.", "The formation energies and levels are from single points in our DFT code with r²SCAN, at the same k-point, on the structures that VASP relaxed: the perfect cell's and the defect's at charges of +3, +2, +1, 0 and −1. The elements' energies are our DFT code's too, as the chemical potentials are. The structures, the spins, the orbitals that decide which states count and the relaxation that follows a capture are VASP's. So are r²SCAN's own gap and band edges above, and the energy by which the perfect crystal traps a carrier, which therefore compares only roughly with the energies here.", "A charge between +2 and 0 may be stable too.", "At a charge of −1, it has 1 Si at 1.68 Å, 1 Ti at 1.85 Å and 2 Ca at 2.42 to 2.51 Å, where O had 1 Si at 1.64 Å, 1 Ti at 2.03 Å and 2 Ca at 2.43 to 2.57 Å. At a charge of 0, with one unpaired electron and 71% of the atoms' spin on one N, it has 1 Si at 1.73 Å, 1 Ti at 2.01 Å and 1 Ca at 2.45 Å, where O had 1 Si at 1.64 Å, 1 Ti at 2.03 Å and 1 Ca at 2.43 Å. At a charge of +2, with one unpaired electron and 88% of the atoms' spin on one N and one O, it has 1 O at 1.36 Å, 1 Si at 1.84 Å and 1 Ti at 2.10 Å, where O had 1 Si at 1.64 Å, 1 Ti at 2.03 Å and 1 Ca at 2.43 Å (of which 1 Ca is now 2.88 Å away), and lies 0.7 Å off the site, and one O atom has moved 0.9 Å towards the defect's site. At a charge of +3, it has 2 O at 1.41 to 1.48 Å and 1 Ti at 2.04 Å, where O had 1 Si at 1.64 Å, 1 Ti at 2.03 Å and 1 Ca at 2.43 Å (of which 1 Ca is now 3.85 Å away and 1 Si is now 1.95 Å away), and lies 1.3 Å off the site.", "These energies put the crystal 1 meV per atom above its competing phases of other formulas, which is within the functional's error, so it is taken as level with them, which narrows the chemical potentials' range or fixes them.", "At a charge of 0 the defect can capture an electron from the conduction-band bottom, which frees 2.94 eV. The atoms then move, by 3.4 amu^½ Å in mass-weighted distance, and give 1.55 eV to phonons, so the emission peaks at 1.39 eV. Of that relaxation, 0.42 eV is the correction for the cell's size, mostly for the ions' polarisation beyond it. The motion and its forces are only those within the cell. By the forces that set off that motion, the phonons' mean energy is 64 meV, and so the Huang–Rhys factor is 24. That makes the band 0.74 eV wide at half its height in the cold, and 0.81 eV at 300 K. The two states' parabolas cross 0.31 eV up, which is the classical barrier to capture without light. Any error in HSE06's gap passes into these energies. Stiff modes rule the phonons' mean energy, so the Huang–Rhys factor is a lower bound. The electron is taken from its band's edge, though by this method it first traps itself in this crystal, by 0.92 eV, which would lower the zero-phonon line by as much. In our tests in GaN, this method's emission peaks were 0.15 to 0.9 eV too low.", "N₂ and O₂ are taken as no richer than at 1000 K and 1 bar, and all else is at 0 K. With the Fermi level near enough to the valence-band top its energy is below zero, so it would form until it had pushed the Fermi level back.", "By this method, the last hole at a charge of +3 is bound hardly more deeply, if at all, than one that traps itself in the perfect crystal, which gains 1.06 eV with its self-interaction avoided. So it may belong or pass to the host, and that charge may not be stable. Only the nearest neighbours are listed, so longer bonds may be left out. In such a compound of Ti, HSE06's gap may be too wide as well as too narrow, and the levels' depths err with it. The edges' error also passes into the formation energies of charged states, and of those with a shallow or localised carrier.", "With two or more holes, this defect may have a lower structure than the search found, since the atoms around it can then bond or move in more ways than were tried. So the values that this is likeliest to change aren't given, and the others are for the structures that were found."]}, "run_times": {"this_property": ["Our DFT code, r²SCAN single point (16 atoms, 60 k-points): 14 s on 4 vCPUs (Intel Xeon).", "Our DFT code, HSE06 single point with band energies (16 atoms, 36 k-points, bands at 6 k-points): 74 s on 16 vCPUs (AMD EPYC).", "Our DFT code, r²SCAN single point with band energies (16 atoms, 120 k-points, bands at 4 k-points): 10 s on 16 vCPUs (AMD EPYC).", "Our DFT code, r²SCAN DFPT Γ-point phonons, permittivity and Born charges with their ground state (16 atoms, 60 k-points, further k-points of its own for the field's response): 32 s on 16 vCPUs (AMD EPYC).", "pydefect, finite-size charge corrections, 20 runs: 2 to 3 s each on 4 vCPUs (AMD EPYC), summing to 46 s.", "Our DFT code, r²SCAN single point, 6 runs (80 atoms, 1 k-point): from 36 s to 1.8 min (spin-polarised, charged cell) on 4 vCPUs (Intel Xeon), summing to 5.8 min.", "Its runs, timed or not, include those on the perfect crystal, and any on an element, but not those behind its hull of competing phases."]}}